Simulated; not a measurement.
{"material": "GaN, as a (0001) film at +1% biaxial strain", "series": ["Wurtzites, in a cell of 48 formula units, as a film at +1% strain: the host changes", "GaN, in a cell of 48 formula units, as a film: the strain changes"], "method": "Plane-wave PAW DFT in our DFT code, with static nuclei, in a neutral periodic cell of 48 formula units, Ga48N48. Structures were searched with the learned potential PET-MAD, which also proposed the steps, and relaxed on r²SCAN+rVV10's forces at the k-point (¼, ¼, ¼). Values in r²SCAN, PBEsol and LDA are each relaxed again in that functional, on its own lattice, and HSE06's are single points on the r²SCAN+rVV10 structures. Energies, gaps and charges are taken on four k-points that include Γ, after a search for lower electronic states, which also tries spin in the main method, and in the others if the gap is narrow. A gap is between the last filled and the first empty level there, a defect's included. The smooth cutoff is centred at 570 eV, or 510 eV in HSE06. The film is a bulk cell with no surfaces, whose plane is held at this strain from the same composition's stress-free wurtzite phase (positive is tensile). Its height is free. The RPA (with screening to 400 eV) and G₀W₀ are single points on r²SCAN's orbitals, with the r²SCAN+rVV10 structures folded back to their small cells (8×8×5 k-points for 4 atoms). Coordinations are Hoppe's effective ones, with their weighted bond lengths. The layered structure is the wurtzite's own cell, relaxed with each column's mean buckling held at zero, so it needn't be a minimum. Two cells' levels are lined up by the mean electrostatic potential at their N atoms. There is no vibrational, surface or interface energy.", "known_errors": ["The checks against measurements give mean differences, for r²SCAN+rVV10 unless another method is named. Our marks were set beforehand. A value's is in brackets, and changes between compositions or stresses have to be within 50% of their size, with 80% going the right way.", "The lattice constant a, against AlScN and GaScN films: 0.8% off on 13 values (mark 1%); the changes are 31% off; 9 of 9 go the right way. This met our marks.", "The ratio c/a, against AlScN, AlBN, GaScN and ZnMgO films: 0.9% off on 20 values (mark 1.5%); the changes are 33% off; 12 of 12 go the right way. This met our marks.", "The HSE06 gap, against AlScN, AlBN, AlYN and ZnMgO films: 12% off on 13 values (mark 10%); the changes are 39% off; 7 of 8 go the right way. This missed our marks.", "The dopant's share past which rock salt is lower than wurtzite, against where it first appears in films: 33% off on 4 values (mark 25%). This missed our marks. It's 49% against 35 to 40% in AlScN, 37% against 58% in ZnMgO, and 19% against 30% in AlCrN.", "Other dopants weren't checked, nor the effects of vacancies or strain.", "VASP's r²SCAN+rVV10 differs by 1% on 7 energies (of 339 meV per formula unit on average).", "In undoped crystals, on 33 energies (of 350 meV per formula unit on average), the differences from the RPA are 3% for r²SCAN+rVV10, 5% for r²SCAN, 9% for PBEsol, 6% for LDA and 4% for HSE06.", "A doped cell's stress-free phases are searched twice, the second time harder. So a lower form may remain.", "Another quasi-random arrangement of the dopants changed 36 energies between phases by 5% on average, and 27 meV per formula unit at most."], "energy_over_the_wurtzite_phase_meV_per_formula_unit": {"layered hexagonal (held flat)": {"r²SCAN+rVV10": 534.7, "r²SCAN": 530.5, "PBEsol": 509.9, "LDA": 534.3, "HSE06": 536.4, "RPA@r²SCAN": 544.1, "methods_agree_on_the_sign": "yes"}}, "lowest_of_these": {"r²SCAN+rVV10": "wurtzite", "r²SCAN": "wurtzite", "PBEsol": "wurtzite", "LDA": "wurtzite", "HSE06": "wurtzite", "RPA@r²SCAN": "wurtzite"}, "changes": {"from": "GaN, as a (0001) film at 0% biaxial strain", "the layered hexagonal (held flat) phase's energy over the wurtzite phase's, in meV per formula unit": {"r²SCAN+rVV10": -51.6, "r²SCAN": -46.8, "PBEsol": -49.1, "LDA": -53.1, "HSE06": -47.7, "RPA@r²SCAN": -53.6, "methods_agree_on_the_sign": "yes"}, "the wurtzite phase's gap, in eV": {"r²SCAN+rVV10": -0.11, "r²SCAN": -0.1, "PBEsol": -0.1, "LDA": -0.09, "HSE06": -0.11, "G₀W₀@r²SCAN": -0.14, "methods_agree_on_the_sign": "yes"}, "the wurtzite phase's last filled and first empty levels, in eV": {"HSE06": [0.03, -0.09]}}, "phases": {"wurtzite": {"search": "PET-MAD relaxed 1 start, of which 1 kept this phase, and r²SCAN+rVV10 refined 1.", "r²SCAN+rVV10": {"a_A": 3.209, "c_A": 5.149, "c_over_a": 1.605, "mean_u": 0.3792, "least_and_most_buckling_of_a_column_A": [0.62, 0.62], "volume_per_cation_site_A3": 22.95, "by_element": {"Ga": {"coordination": 4.0, "bond_A": 1.954, "bader_charge_e": 1.67}, "N": {"coordination": 4.0, "bond_A": 1.954, "bader_charge_e": -1.67}}, "mean_stress_in_the_plane_GPa": 4.3}, "r²SCAN": {"a_A": 3.216, "c_A": 5.16}, "PBEsol": {"a_A": 3.214, "c_A": 5.161}, "LDA": {"a_A": 3.184, "c_A": 5.116}, "gap_eV": {"r²SCAN+rVV10": 2.26, "r²SCAN": 2.26, "PBEsol": 1.79, "LDA": 2.04, "HSE06": 3.15, "G₀W₀@r²SCAN": 3.46}}, "layered hexagonal (held flat)": {"r²SCAN+rVV10": {"a_A": 3.209, "c_A": 4.949, "c_over_a": 1.542, "mean_u": 0.5, "least_and_most_buckling_of_a_column_A": [0.0, 0.0], "volume_per_cation_site_A3": 22.06, "by_element": {"Ga": {"coordination": 3.1, "bond_A": 1.857, "bader_charge_e": 1.71}, "N": {"coordination": 3.1, "bond_A": 1.857, "bader_charge_e": -1.71}}, "mean_stress_in_the_plane_GPa": -13.8}, "r²SCAN": {"a_A": 3.216, "c_A": 5.002}, "PBEsol": {"a_A": 3.214, "c_A": 4.968}, "LDA": {"a_A": 3.184, "c_A": 4.913}, "gap_eV": {"r²SCAN+rVV10": 2.26, "r²SCAN": 2.21, "PBEsol": 1.75, "LDA": 2.04, "HSE06": 3.11}, "last_filled_and_first_empty_levels'_shifts_from_the_wurtzite_phase_eV": {"HSE06": [0.33, 0.29]}}}, "r²SCAN+rVV10_structure_of_the_wurtzite_phase": {"cell_A": [[9.626, 0.0, 0.0], [0.0, 11.115, 0.0], [0.0, 0.0, 10.299]], "fractional_positions": {"Ga": "0.0000 0.0000 0.0000; 0.1667 0.2500 0.0000; 0.0000 0.1667 0.2500; 0.1666 0.4167 0.2500; 0.0000 0.0000 0.5000; 0.1667 0.2500 0.5000; 0.0000 0.1667 0.7500; 0.1666 0.4167 0.7500; 0.0000 0.5000 0.0000; 0.1667 0.7500 0.0000; 0.0000 0.6667 0.2500; 0.1666 0.9167 0.2500; 0.0000 0.5000 0.5000; 0.1667 0.7500 0.5000; 0.0000 0.6667 0.7500; 0.1666 0.9167 0.7500; 0.3334 0.0000 0.0000; 0.5000 0.2500 0.0000; 0.3333 0.1667 0.2500; 0.5000 0.4167 0.2500; 0.3334 0.0000 0.5000; 0.5000 0.2500 0.5000; 0.3333 0.1667 0.7500; 0.5000 0.4167 0.7500; 0.3334 0.5000 0.0000; 0.5000 0.7500 0.0000; 0.3333 0.6667 0.2500; 0.5000 0.9167 0.2500; 0.3334 0.5000 0.5000; 0.5000 0.7500 0.5000; 0.3333 0.6667 0.7500; 0.5000 0.9167 0.7500; 0.6667 0.0000 0.0000; 0.8334 0.2500 0.0000; 0.6666 0.1667 0.2500; 0.8333 0.4167 0.2500; 0.6667 0.0000 0.5000; 0.8334 0.2500 0.5000; 0.6666 0.1667 0.7500; 0.8333 0.4167 0.7500; 0.6667 0.5000 0.0000; 0.8334 0.7500 0.0000; 0.6666 0.6667 0.2500; 0.8333 0.9167 0.2500; 0.6667 0.5000 0.5000; 0.8334 0.7500 0.5000; 0.6666 0.6667 0.7500; 0.8333 0.9167 0.7500", "N": "0.0000 0.0000 0.1896; 0.1667 0.2500 0.1896; 0.0000 0.1666 0.4396; 0.1666 0.4167 0.4396; 0.0000 0.0000 0.6896; 0.1667 0.2500 0.6896; 0.0000 0.1666 0.9396; 0.1666 0.4167 0.9396; 0.0000 0.5000 0.1896; 0.1667 0.7500 0.1896; 0.0000 0.6666 0.4396; 0.1666 0.9166 0.4396; 0.0000 0.5000 0.6896; 0.1667 0.7500 0.6896; 0.9999 0.6666 0.9396; 0.1666 0.9167 0.9396; 0.3333 0.0000 0.1896; 0.5000 0.2500 0.1896; 0.3333 0.1667 0.4396; 0.5000 0.4167 0.4396; 0.3333 0.0000 0.6896; 0.5000 0.2500 0.6896; 0.3333 0.1667 0.9396; 0.5000 0.4167 0.9396; 0.3333 0.5000 0.1896; 0.5000 0.7500 0.1896; 0.3333 0.6667 0.4396; 0.5000 0.9167 0.4396; 0.3333 0.5000 0.6896; 0.5000 0.7500 0.6896; 0.3333 0.6667 0.9396; 0.5000 0.9167 0.9396; 0.6667 0.0000 0.1896; 0.8333 0.2500 0.1896; 0.6666 0.1667 0.4396; 0.8333 0.4166 0.4396; 0.6667 0.0000 0.6896; 0.8334 0.2500 0.6896; 0.6666 0.1667 0.9396; 0.8333 0.4166 0.9396; 0.6667 0.5000 0.1896; 0.8333 0.7500 0.1896; 0.6666 0.6667 0.4396; 0.8333 0.9166 0.4396; 0.6667 0.5000 0.6896; 0.8333 0.7500 0.6896; 0.6666 0.6667 0.9396; 0.8333 0.9166 0.9396"}}, "run_times": ["one phase's search with PET-MAD, and its r²SCAN+rVV10 relaxations in our DFT code (96 atoms): 48 s on 4 vCPUs (AMD EPYC).", "one phase's r²SCAN+rVV10 relaxations in our DFT code as a clamped film, with starts and steps from PET-MAD (96 atoms): 51 s on 4 vCPUs (AMD EPYC).", "one route's r²SCAN+rVV10 relaxations and elastic bands in our DFT code, with starts and steps from PET-MAD (96 atoms): 641 s on 4 vCPUs (AMD EPYC).", "r²SCAN+rVV10 single points in our DFT code, with a search for lower electronic states and Bader charges (96 atoms): 249 s on 8 vCPUs (AMD EPYC).", "the phases, bands and saddle relaxed again in r²SCAN, in our DFT code, with steps from PET-MAD (96 atoms): 638 s on 4 vCPUs (AMD EPYC).", "r²SCAN single points in our DFT code, with a search for lower electronic states (96 atoms): 56 s on 8 vCPUs (AMD EPYC).", "the phases, bands and saddle relaxed again in PBEsol, in our DFT code, with steps from PET-MAD (96 atoms): 441 s on 4 vCPUs (AMD EPYC).", "PBEsol single points in our DFT code, with a search for lower electronic states (96 atoms): 48 s on 8 vCPUs (AMD EPYC).", "the phases, bands and saddle relaxed again in LDA, in our DFT code, with steps from PET-MAD (96 atoms): 285 s on 4 vCPUs (AMD EPYC).", "LDA single points in our DFT code, with a search for lower electronic states (96 atoms): 46 s on 8 vCPUs (AMD EPYC).", "HSE06 single points in our DFT code, with a search for lower electronic states (96 atoms): 31 s on one H200.", "single point with r²SCAN, then the RPA, in our DFT code, 3 runs (4 atoms): 14 to 19 s each on one H200.", "single point with r²SCAN, then GW, in our DFT code (4 atoms): 11 s on one H200."]}